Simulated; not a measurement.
{"formula": "Mo3Sb7", "space_group": "Im-3m", "property": "relaxed structure and ground state", "method": {"name": "r²SCAN+rVV10", "program": "dft", "spin_orbit_shift_from": {"band gap": "r²SCAN+rVV10+SOC", "formation energy": "r²SCAN+rVV10+SOC"}, "in_general": "The crystal is relaxed with density functional theory in a plane-wave PAW code, using r²SCAN+rVV10, with spin. That is r²SCAN, a meta-GGA functional, with the nonlocal rVV10 term for dispersion forces. DFT starts from a learned potential's guess (PET-MAD or PET-OMat) where that lies near the starting structure, and from the starting structure too where the guess goes far. A few collinear magnetic orders are tried wherever a moment survives, and the relaxation keeps the starting symmetry unless such an order lowers it. All this is at 0 K, for perfectly ordered crystals, without zero-point energy, spin–orbit coupling or a Hubbard U."}, "structure": {"cell": {"a": 9.585}, "sites": [["Mo", "12e", 0.342, 0, 0], ["Sb", "12d", 0.25, 0, 0.5], ["Sb", "16f", 0.1609, 0.1609, 0.1609]], "relaxed_in": "r²SCAN+rVV10", "starting_structure": "a calculated one from the Alexandria database", "before_relaxation": {"space_group": "Im-3m", "cell": {"a": 9.648}, "sites": [["Mo", "12e", 0.3409, 0, 0], ["Sb", "12d", 0.25, 0, 0.5], ["Sb", "16f", 0.1603, 0.1603, 0.1603]]}}, "values": {"volume_Å3_per_atom": 22.02, "density_g_per_cm3": 8.6, "formation_energy_eV_per_atom": -0.022, "cohesive_energy_eV_per_atom": 3.78, "band_gap_eV": 0.0, "formation_energy_with_spin_orbit_eV_per_atom": -0.021, "band_gap_with_spin_orbit_eV": 0.0, "magnetic_order": "none"}, "notes_on_the_results": {"notes": ["Relaxed Mo₃Sb₇: space group Im-3m, 20 atoms in the primitive cell, 22.02 Å³ per atom, 8.60 g/cm³", "Neighbours: Mo has 8 Sb (4 at 2.79 and 4 at 2.83 Å) and 1 Mo at 3.03 Å. Sb1 has 4 Mo at 2.83 Å and 4 Sb at 3.39 Å. Sb2 has 3 Mo at 2.79 Å and 4 Sb (1 at 2.96 and 3 at 3.08 Å).", "Formation energy: −0.022 eV per atom, from bcc Mo (space group Im-3m) and rhombohedral Sb (space group R-3m).", "Magnetism: no moments. No lower state came from starting with parallel or opposed spins.", "Band gap (r²SCAN+rVV10): none, so it is a metal. The density of states at the Fermi level, averaged over about 0.1 eV, is 0.90 per eV per atom.", "In r²SCAN+rVV10 it is a metal with spin–orbit coupling and without it. The coupling raises the density of states at the Fermi level by 0.07 per eV per atom, to 0.97.", "In r²SCAN+rVV10 the coupling raises the formation energy by 0.001 eV per atom, to −0.021."]}, "run_times": {"this_calculation": ["The learned potential PET-MAD, first guess at the structure, which DFT may not use (20 atoms): 14 s on 4 vCPUs (AMD EPYC).", "r²SCAN+rVV10 single point, 3 runs (20 atoms): from 7 s (5×5×5 k-mesh, light settings) to 22 s (3×3×3 k-mesh, spin-polarised) on 4 vCPUs (AMD EPYC), summing to 37 s.", "r²SCAN+rVV10 single point, 9 runs: from 6 s (20 atoms, 6×6×6 k-mesh) to 87 s (40 atoms, 54 k-points, spin-polarised, light settings) on 16 vCPUs, summing to 5.7 min.", "r²SCAN+rVV10 relaxation (20 atoms, 5×5×5 k-mesh, 6 steps): 24 s on 16 vCPUs (AMD EPYC).", "r²SCAN+rVV10 single point with band energies (20 atoms, 5×5×5 k-mesh, bands at 29 k-points): 37 s on 16 vCPUs (Intel Xeon).", "r²SCAN+rVV10 single point with density of states (20 atoms, 4×4×4 k-mesh, 8×8×8 k-mesh for the density of states): 9 s on 16 vCPUs (AMD EPYC).", "r²SCAN+rVV10+SOC single point with density of states (20 atoms, 4×4×4 k-mesh, 8×8×8 k-mesh for the density of states): 40 s on 16 vCPUs (Intel Xeon).", "Together these used 2.1 vCPU-hours."]}}